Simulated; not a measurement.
{"formula": "BaCaZnP2", "space_group": "Cmc2_1", "property": "surface energy and band edges", "of": {"face": "(0 1 0)", "termination": "Ba, with P at 0.77 Å beneath it as cut"}, "method": {"name": "r²SCAN+rVV10 on a slab, with HSE06 for the band edges that are marked so", "program": "dft", "known_error": "In our tests on ten faces, ionisation energies were on average 0.4 eV off in HSE06 and 0.8 in r²SCAN, and up to 1.1 and 1.7 too low (MgO), and seven faces' affinities 0.3 and 0.4 eV off on average, and up to 0.9 and 1.2; the surface energy is untested."}, "notes": ["The band edges are the crystal's own, and leave out the face's states in the gap.", "The cut breaks 13.7 Ba–P (3.20 Å) bonds per nm², for the two new faces together.", "The slab is bare and stoichiometric. A learned potential (PET-OMat) chose its cut and starting positions, from which r²SCAN+rVV10 relaxed it, with its middle held. A reconstruction may have been missed."], "caution": "The crystal's structure or ground state is in some doubt; see the notes after the results.", "structure": {"cell": {"a": 4.205, "b": 16.826, "c": 6.932}, "sites": [["Ba", "4a", 0, 0.2021, 0], ["Ca", "4a", 0, 0.0251, 0.2988], ["Zn", "4a", 0, 0.4114, 0.1404], ["P", "4a", 0, 0.1563, 0.5543], ["P", "4a", 0, 0.446, 0.5078]], "relaxed_in": "r²SCAN+rVV10", "starting_structure": "a calculated one from the Open Quantum Materials Database", "slab": {"atoms": 30, "thickness_A": 25.2, "surface_cell": {"a": 4.2, "b": 6.93, "gamma": 90.0}}}, "values": {"surface_energy_J_per_m2": 0.91, "ionisation_energy_eV": 2.47, "electron_affinity_eV": 1.62, "ionisation_energy_hse06_eV": 2.58, "electron_affinity_hse06_eV": 1.39, "gap_at_face_eV": 0.73, "filled_surface_states_above_valence_top_eV": 0.12, "tensile_surface_stress_averaged_over_directions_N_per_m": 0.7, "outer_atoms_move_out_from_slab_middle_A": {"Ba": -0.2}}, "ground_state": {"method": "r²SCAN+rVV10", "program": "dft", "energy_above_hull_meV_per_atom": 0, "magnetic_order": "none"}, "notes_on_the_results": {"notes": ["The remaining notes are on the crystal's structure and ground state.", "At its size, the gap in r²SCAN+rVV10 is typically 20 to 40% too narrow, by our tests, and can be under half the real one."]}, "run_times": {"this_property": ["The learned potential PET-OMat, first guess at the structure, which DFT may not use (10 atoms): 12 s on 4 vCPUs (AMD EPYC).", "The learned potential PET-OMat, screening and relaxations of candidate slabs, 4 runs (at most 128 atoms): from 41 s (1 face) to 4.8 min (13 faces) on 16 vCPUs (AMD EPYC), summing to 8.2 min.", "r²SCAN+rVV10 single point, 16 runs: from 13 s (10 atoms, 160 k-points) to 3.4 min (60 atoms, 49 k-points, cell with vacuum) on 16 vCPUs (AMD EPYC), summing to 16 min.", "r²SCAN+rVV10 single point, 4 runs: from 21 s (10 atoms, 140 k-points) to 30 s (10 atoms, 147 k-points) on 4 vCPUs (AMD EPYC), summing to 98 s.", "r²SCAN+rVV10 relaxation in a fixed cell, 4 runs (cell with vacuum): from 14 s (20 atoms, 24 k-points, 4 steps) to 1.9 min (80 atoms, 8 k-points, 6 steps) on 16 vCPUs (AMD EPYC), summing to 3.7 min.", "r²SCAN+rVV10 single point with band energies, 2 runs (cell with vacuum): 51 s (30 atoms, 35 k-points, bands at 26 k-points) and 1.9 min (80 atoms, 10 k-points, bands at 14 k-points) on 16 vCPUs (AMD EPYC).", "r²SCAN+rVV10 single point with band energies, 2 runs (10 atoms, bands at 1 k-point): 12 s (80 k-points) and 16 s (135 k-points) on 4 vCPUs (AMD EPYC).", "HSE06 single point (10 atoms, 80 k-points): 27 s on 16 vCPUs (AMD EPYC).", "HSE06 single point, 2 runs (cell with vacuum): 38 s (20 atoms, 12 k-points) and 2.4 min (50 atoms, 3 k-points) on 16 vCPUs (AMD EPYC).", "Together these used 9.1 vCPU-hours.", "These runs were for 5 cuts of its faces together."]}}